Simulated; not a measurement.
{"formula": "BaPt4In4", "space_group": "P4_2/nmc", "property": "orbital make-up of the electronic states", "method": {"name": "r²SCAN, with Löwdin's projections of the states", "program": "our DFT code", "known_error": "In our tests on 61 crystals, our DFT code and VASP agreed within 0.05 eV on a centre and 1 point on a share nine times in ten, but another choice of orbitals often changes a share by 10 to 60% of itself, and typically moves a centre by 0.1 eV, or by 0.3 for an early metal's d and 0.7 for a metal's p."}, "notes": ["Our DFT code projects the states on free atoms' orbitals, made orthogonal by Löwdin's method, and our own script averages over energy, so counts and shares are approximate.", "A shell's centre is the mean energy of the middle 80% of its filled states, over all its element's atoms, and its marks are the means around their 10% and 90% points. Its count includes its share of the bonds, so a formally empty shell has one too.", "Energies are from the Fermi level, and states are counted down to −12 eV, or −17 for Ba 5p, In 5s and In 5p. A shell may have gaps between its marks, so its centre is a mean and needn't be a level. Weight in a distant band can pull a mark far out, and the centre too.", "Densities of states are of both spins, and are converged to about 5%, except beside narrow peaks and in dips. Those at the Fermi level are averaged over about 0.1 eV, so beside a steep edge they take in its tail.", "The rest of the states lies in shells that aren't named, such as most elements' outer s, or in no orbital, as between the atoms. Most metals' empty p shells aren't projected on, so their neighbours' counts and shares take in part of that weight.", "The empty d shell of Ba is projected on for the shares, and not for the counts.", "The d shell of Ba is wide enough to take in part of the neighbours' states, so its weight at the Fermi level can be too high.", "These states are calculated without spin–orbit coupling, which would split Ba 5p, In 5p and Pt 5d."], "values": {"filled_shells": {"Ba 5p": {"electrons_per_atom": 6.0, "centre_eV": -13.83, "lower_mark_eV": -13.9, "upper_mark_eV": -13.6}, "Pt 5d": {"electrons_per_atom": 9.1, "centre_eV": -3.01, "lower_mark_eV": -4.6, "upper_mark_eV": -1.7}, "In 5s": {"electrons_per_atom": 1.2, "centre_eV": -5.88, "lower_mark_eV": -8.5, "upper_mark_eV": -1.6}, "In 5p": {"electrons_per_atom": 2.0, "centre_eV": -3.48, "lower_mark_eV": -7.3, "upper_mark_eV": -0.5}}, "states_at_the_fermi_level_per_eV_per_atom": 0.48, "mean_states_per_eV_per_atom_in_ranges_from_the_fermi_level": {"−1.5 to 0 eV": 0.39, "−0.3 to 0 eV": 0.4, "0 to 0.3 eV": 0.35, "0 to 1.5 eV": 0.42}, "shares_at_the_fermi_level_percent": {"In 5p": 47, "Pt 5d": 26, "Ba 5d": 8, "In 5s": 8, "the rest": 11}, "states_at_the_fermi_level_per_eV_per_atom_of_its_element": {"Ba 5d": 0.33, "Pt 5d": 0.29, "In 5s": 0.082, "In 5p": 0.51}}, "structure": {"origin_choice": 2, "cell": {"a": 6.808, "c": 8.856}, "sites": [["Ba", "2a", 0.75, 0.25, 0.75], ["Pt", "8g", 0.25, 0.0532, 0.5713], ["In", "8g", 0.25, 0.0006, 0.876]], "relaxed_in": "r²SCAN", "starting_structure": "a calculated one from the Alexandria database"}, "ground_state": {"method": "r²SCAN", "program": "our DFT code", "energy_above_hull_meV_per_atom": 26, "magnetic_order": "none"}, "notes_on_the_results": {"notes": ["Within 1.5 eV of the Fermi level the density of states, per eV and atom and averaged over about 0.1 eV, is highest (0.55) at −0.90 eV. Within 1.5 eV of the Fermi level it is lowest (0.23) at −1.15 eV."]}, "run_times": {"this_property": ["Our DFT code, r²SCAN single point with density of states, 2 runs (18 atoms, 100 k-points, 800-point k-mesh for the density of states): 42 to 43 s each on 16 vCPUs (AMD EPYC).", "Of these, the runs added for the analysis of the shells (methods run: r²SCAN) used 11 vCPU-minutes.", "Of these, the runs added for the analysis of the Fermi level (methods run: r²SCAN) used 11 vCPU-minutes.", "A calculation may also rest on runs that weren't added for it."]}}